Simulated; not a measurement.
{"formula": "LaAg3", "space_group": "Cmcm", "property": "optical response and colour of a metal", "method": {"name": "r²SCAN", "program": "dft", "known_error": "In our tests on 21 metals, its reflectance near 633 nm missed the measured one by 4 percentage points in the median, but by 19 to 28 in copper, TiN and AuAl₂, and in an earlier test by 38 in VN."}, "notes": ["The spectrum is that of independent particles, without local fields or spin–orbit coupling. The free electrons' damping isn't calculated, but taken as 0.1 eV. The transitions between bands are smeared by 0.1 eV, and their lifetimes, which would smooth peaks and dips, are left out.", "A reflectance is a flat surface's at normal incidence, and the colour is that of its mirror reflection in daylight. They and ε are means over polarisations. The film is free-standing and has that mean ε, and the sunlight is AM1.5G. The sphere is far smaller than the wavelength, and a value for a range is a mean over photon energy.", "r²SCAN puts the filled d bands of Ag too high, so any transitions from them begin too low, in a true metal by some tenths of an eV. r²SCAN misplaces the f levels of La, so the transitions from or to them are unreliable.", "The lowest plasmon is taken as the first energy at which ε₁ rises through zero with an ε₂ under 2, or under 5 if that zero is sharp. The strongest peak of energy loss can lie far higher. Over 8 eV ε₁ often grazes zero, so the plasmon can be many eV wide, and another zero could have counted. Its energy hasn't been tested against measurement."], "values": {"unscreened_plasma_energy_of_free_electrons_eV": 4.05, "least_unscreened_plasma_energy_over_polarisations_eV": 2.76, "polarisation_of_plasmon_and_onset": "along c", "lowest_plasmon_eV": 9.34, "interband_onset_eV": null, "reflectance_percent": {"450 nm": 51, "550 nm": 55, "633 nm": 63, "650 nm": 64}, "permittivity_at_633_nm": {"ε1": -8.7, "ε2": 13}, "interband_ε2": {"0.5 eV": 73, "0.75 eV": 49, "1 eV": 34, "1.25 eV": 27, "1.5 eV": 21, "2 eV": 12, "3 eV": 7.1, "5 eV": 6.3}, "plasmonic_quality_−ε1/ε2_at_633_nm": 0.65, "colour_CIELAB": {"L*": 80, "a*": 3, "b*": 5, "C*": 6}, "sunlight_absorbed_by_an_opaque_piece_percent": 37, "daylight_through_a_10_nm_film_percent": 36, "width_of_hyperbolic_range_eV": 0.0, "absorption_of_a_small_sphere_in_water_um2_per_um3": {"400 to 700 nm": 27, "700 to 1350 nm": 5.5}, "mean_interband_ε2_from_800_to_2500_nm": 38}, "structure": {"cell": {"a": 4.608, "b": 10.595, "c": 7.4}, "sites": [["La", "4c", 0, 0.0844, 0.25], ["Ag", "4c", 0, 0.7917, 0.25], ["Ag", "8f", 0, 0.3726, 0.0574]], "relaxed_in": "r²SCAN", "starting_structure": "a calculated one from the Open Quantum Materials Database"}, "ground_state": {"method": "r²SCAN", "program": "dft", "energy_above_hull_meV_per_atom": 7, "magnetic_order": "none"}, "notes_on_the_results": {"notes": ["The free electrons' plasma energy is 4.05 eV (4.5 along a, 2.8 along b and 4.6 along c). The plasmon is given for light polarised along c, where the crystal conducts best. That polarisation's ε₁ first rises through zero at 3.84 eV, but with an ε₂ of 4.5 that is too damped to count as a plasmon. With such a loss a zero counts only if its width is under a fifth of its energy, and this one's width is 1.13 eV. The lowest zero that is sharp, or has little loss, is the plasmon at 9.34 eV.", "Up to 8 eV, the mean ε₂ of the transitions between bands has a local peak of 6.3 at 5.0 eV. For light polarised along c, the ε₂ of the transitions between bands is already over 1 at 0.3 eV, the lowest energy that is looked at, so no onset is given. A clear window, in which it stays under 1 just above the plasmon, is looked for only where the plasmon lies under 5 eV.", "At 633 nm, depending on the polarisation, it reflects 66% along a, 63% along b and 60% along c, a contrast of 5 points by the unrounded values.", "Between 0.5 and 5 eV, a small sphere of it in water absorbs with its most prominent peak at 3.63 eV, where its cross-section for each volume is 71 μm² per μm³ and ε is −1.6 + 4.1i for the polarisation that absorbs most. The sphere's plasmon needs ε₁ near −3.5 and a small ε₂.", "From 4.67 eV to 5.30 eV, ε₁ is negative for one polarisation and positive for another, and that is the widest of several such stretches. But to count as hyperbolic it has to be larger in size than ε₂ in both, and no such range is 0.05 eV wide. Within that stretch it comes nearest at 4.99 eV, where ε is 0.70 + 6.0i along a, 0.96 + 6.5i along b and −0.94 + 6.4i along c."]}, "run_times": {"this_property": ["r²SCAN single point with independent-particle optics (8 atoms, 320 k-points, 80-point k-mesh for the optics, 146 bands, k·p interpolation between the k-points): 1.9 min on 4 vCPUs (AMD EPYC)."]}}